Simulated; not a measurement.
{"formula": "Mg2IrH5", "space_group": "I4mm", "property": "effective masses", "method": {"name": "r²SCAN without spin–orbit coupling or phonons, as the bare bands' conductivity masses, averaged over each edge's carriers at 300 K", "program": "The DFT code and BoltzTraP2 26.3.1"}, "notes": ["A carrier's mass is the harmonic mean over directions.", "The distance to the next band is the least at one k-point, among the states within 0.1 eV of the edge.", "Spin–orbit coupling on its heavy atoms can change the masses markedly.", "Coordinates of k are in the reciprocal axes of the conventional cell."], "caution": "Some of these results are doubtful; see the notes after them.", "values": {"electron_mass_mₑ": 0.53, "electron_masses_by_direction_mₑ": {"in the ab plane": 0.63, "along c": 0.41}, "electron_density_of_states_mass_mₑ": 0.95, "effective_density_of_conduction_states_at_300_K_per_cm3": 2.3e+19, "conduction_bottom_at": "zone-boundary point k = (0.5, 0.5, 0)", "distance_to_the_next_conduction_band_eV": 2.46, "hole_mass_mₑ": 0.56, "hole_masses_by_direction_mₑ": {"in the ab plane": 0.74, "along c": 0.38}, "hole_density_of_states_mass_mₑ": 0.57, "effective_density_of_valence_states_at_300_K_per_cm3": 1.1e+19, "valence_top_at": "Γ", "distance_to_the_next_valence_band_eV": "over 3"}, "structure": {"cell": {"a": 4.562, "c": 6.97}, "sites": [["Mg", "4b", 0, 0.5, 0], ["Ir", "2a", 0, 0, 0.2481], ["H", "2a", 0, 0, 0.0083], ["H", "8c", 0.2448, 0.2448, 0.7615]], "relaxed_in": "r²SCAN", "starting_structure": "a calculated one from the Alexandria database"}, "ground_state": {"method": "r²SCAN", "program": "dft", "energy_above_hull_meV_per_atom": 0, "magnetic_order": "none"}, "notes_on_the_results": {"notes": ["Holes, whose edge lies at Γ: 0.74 mₑ in the ab plane and 0.38 along c, with a harmonic mean of 0.56. Their density-of-states mass, with all bands and valleys, is 0.57 mₑ. At the edge's own wavevector, the next band lies 3.72 eV lower. Among the states within 0.1 eV of the edge, that vertical distance falls to about 3.56 eV.", "The gap of these bands, 0.77 eV, is well under HSE06's with spin–orbit coupling, 1.28, so their edges may be other states than the real ones, or have other shapes.", "The remaining notes are on the crystal's structure and ground state.", "At its size, the gap in r²SCAN is typically 20 to 40% too narrow, by our tests, and can be under half the real one."], "on_the_method": {"known_error": "These bands' gap is far from HSE06's, which our tests don't cover, and a light band's mass can then be off by a factor of two or more."}}, "run_times": {"this_property": ["r²SCAN single point with band energies, 6 runs (8 atoms, 7×7×7 k-mesh): from 8 s (bands at 75 k-points) to 17 s (bands at 320 k-points) on 4 vCPUs, summing to 69 s.", "BoltzTraP2, band interpolation and Boltzmann transport (8 atoms, 2 bands, 444 irreducible k-points): 26 s on 4 vCPUs (Intel Xeon).", "Together these used 6.3 vCPU-minutes."]}}